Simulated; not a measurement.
{"formula": "SiC", "space_group": "P6_3mc", "property": "a dopant's or impurity's charge states, levels and formation energy", "of": {"defect": "Sr on C's site", "site": ["C", "2a", 0, 0, 0.1874]}, "series": ["Guests on C's site in SiC (P6_3mc)", "Sr on C's site in different crystals"], "results": {"r²SCAN": {"method": {"name": "r²SCAN supercell at one k-point, searched from several starting structures in PBEsol, corrected for its size, and set against HSE06's band edges, with the energies of the states that are stable or nearly so from a larger supercell of 184 atoms", "program": "VASP 6.6.1 for the supercells and the alignment of the band edges, and our DFT code for the host's permittivities, gap in HSE06 and competing phases, with our own scripts for the search, the relaxations and the size correction", "known_error": "As it's run here, against 16 measured levels of s and p elements on a site (12 in Si or Ge), this method was 0.09 eV off on average, or 7% of the gap (34% at worst), where guessing mid-gap is 31% off. That passed our mark. It gave no value for 2 more. The tests of the method as it's run here weren't blind: the calculation, and our rules for which values count, were refined after results on those cases had been seen, though nothing was fitted to them. Formation energies were checked only for 8 interstitial 3d metals in Si, and were 0.43 eV (16%) from measured ones on average, and mostly too low.", "formation_energies": "They are VASP's, all lowered by 0.05 eV, which is our DFT code's difference from it on single points at a charge of +3, each with its own elements. That is because VASP's PAW files here are lighter."}, "values": {"host_band_gap_in_HSE06_eV": 3.14, "stable_charges": [5, 4, 3, 2, 1, -1], "transition_levels": [{"charges": "+5/+4", "above_valence_band_eV": 0.11, "below_conduction_band_eV": 3.03}, {"charges": "+4/+3", "above_valence_band_eV": 0.6, "below_conduction_band_eV": 2.54}, {"charges": "+3/+2", "above_valence_band_eV": 1.64, "below_conduction_band_eV": 1.5}, {"charges": "+2/+1", "above_valence_band_eV": 2.01, "below_conduction_band_eV": 1.12}, {"charges": "+1/-1", "above_valence_band_eV": 2.75, "below_conduction_band_eV": 0.39}], "formation_energy_with_fermi_level_at_valence_band_top_eV": {"+6": 6.17, "+5": 5.82, "+4": 5.92, "+3": 6.53, "+2": 8.16, "+1": 10.18, "0": 13.05, "-1": 15.68, "-2": 19.2}, "formation_energy_with_fermi_level_in_mid_gap_eV": 11.23, "growth_for_these_energies": {"favours_the_defect": "most", "chemical_potentials_from_elements_at_0_K_eV": {"Sr": -0.88, "C": -0.41}, "in_equilibrium_with": ["solid SrSi from the Materials Project"]}, "unpaired_electrons": {"+5": 1, "+4": 0, "+3": 1, "+2": null, "+1": 1, "-1": 1}, "capture_of_a_carrier": {"charge_before": 2, "captures": "hole", "zero_phonon_line_eV": 1.64, "relaxation_energy_eV": 0.3, "mean_phonon_energy_meV": 81, "huang_rhys_factor": 3.7, "classical_barrier_to_nonradiative_capture_eV": 1.51, "emission_peak_if_radiative_eV": 1.34, "emission_width_at_300_K_eV": 0.38}}, "bader_charges": {"method": "Bader's partition of r²SCAN's density in our DFT code, on VASP's structures and spins, in units of e. They are usually much smaller than formal charges.", "by_the_cell's_charge": {"+5": {"guest": 1.42, "atom_that_it_replaces": -2.89, "nearest_neighbours": [{"element": "Si", "count": 4, "mean_charge": 2.69, "in_the_perfect_crystal": 2.89}, {"element": "C", "count": 9, "mean_charge": -2.89, "in_the_perfect_crystal": -2.89}]}, "+4": {"guest": 1.28, "atom_that_it_replaces": -2.89, "nearest_neighbours": [{"element": "Si", "count": 6, "mean_charge": 2.61, "in_the_perfect_crystal": 2.89}, {"element": "C", "count": 6, "mean_charge": -2.85, "in_the_perfect_crystal": -2.89}]}, "+3": {"guest": 1.25, "atom_that_it_replaces": -2.89, "nearest_neighbours": [{"element": "Si", "count": 6, "mean_charge": 2.54, "in_the_perfect_crystal": 2.89}, {"element": "C", "count": 6, "mean_charge": -2.86, "in_the_perfect_crystal": -2.89}]}, "+2": {"guest": 1.21, "atom_that_it_replaces": -2.89, "nearest_neighbours": [{"element": "Si", "count": 6, "mean_charge": 2.46, "in_the_perfect_crystal": 2.89}, {"element": "C", "count": 4, "mean_charge": -2.91, "in_the_perfect_crystal": -2.89}]}, "+1": {"guest": 1.16, "atom_that_it_replaces": -2.89, "nearest_neighbours": [{"element": "Si", "count": 6, "mean_charge": 2.38, "in_the_perfect_crystal": 2.89}, {"element": "C", "count": 4, "mean_charge": -2.91, "in_the_perfect_crystal": -2.89}]}, "−1": {"guest": 1.11, "atom_that_it_replaces": -2.89, "nearest_neighbours": [{"element": "Si", "count": 6, "mean_charge": 2.15, "in_the_perfect_crystal": 2.89}, {"element": "C", "count": 5, "mean_charge": -2.9, "in_the_perfect_crystal": -2.89}]}}}, "second_code": {"method": "Our DFT code repeated the stable states in r²SCAN as single points on VASP's structures and spins, with its own PAW files and its own energies of the elements. It then searched each for a lower electronic state, with the spin free and the atoms held. The structures, the band edges, any change in a larger supercell and any hydrogen-like estimate are taken from the first calculation, so those aren't checked.", "levels_above_valence_band": {"(+5/+4)": {"VASP_eV": 0.11, "dft_eV": 0.14, "difference_as_percent_of_the_gap": 1.0}, "(+4/+3)": {"VASP_eV": 0.6, "dft_eV": 0.63, "difference_as_percent_of_the_gap": 0.9}, "(+3/+2)": {"VASP_eV": 1.64, "dft_eV": 1.65, "difference_as_percent_of_the_gap": 0.4}, "(+2/+1)": {"VASP_eV": 2.01, "dft_eV": 2.02, "difference_as_percent_of_the_gap": 0.3}, "(+1/−1)": {"VASP_eV": 2.75, "dft_eV": 2.75, "difference_as_percent_of_the_gap": -0.2}}, "formation_energy_from_the_elements_in_mid_gap": {"VASP_eV": 10.82, "dft_eV": 10.76, "difference_as_percent": -0.5}, "search_by_charge": {"+5": "It found no state more than 0.05 eV lower.", "+4": "It found no state more than 0.05 eV lower.", "+3": "It found no state more than 0.05 eV lower.", "+2": "It found no state more than 0.05 eV lower.", "+1": "It found no state more than 0.05 eV lower.", "−1": "It found no state more than 0.05 eV lower."}}, "g0w0": {"method": "Our DFT code ran G₀W₀ from r²SCAN, without spin–orbit coupling, on the host's own cell, with a k-mesh of 6×6×2, and on the defect's closed shells, with the supercell's 96 sites and one k-point. A closed shell's quasiparticle gives the level with the atoms held, and our own code corrects that for the cell's size, taking its charge as a point. VASP's energy of the relaxation that follows is added where an electron leaves, and subtracted where one arrives. A level that takes several electrons at once is the mean of its steps. These levels weren't converged in the cell's size or checked against measurements, and a d or f level can depend strongly on the functional from which G₀W₀ starts.", "host's_gap_eV": 3.47, "levels": {"(+5/+4)": {"r²SCAN's_level_as_percent_of_HSE06's_gap": 3, "G₀W₀'s_level_above_its_valence_band_eV": 0.05, "as_percent_of_its_gap": 1, "steps": [{"from_charge": 4, "to_charge": 5, "G₀W₀'s_level_with_the_atoms_held_eV": -1.0, "r²SCAN's_relaxation_energy_eV": 0.83, "change_in_a_larger_supercell_eV": 0.22}]}, "(+4/+3)": {"r²SCAN's_level_as_percent_of_HSE06's_gap": 19, "G₀W₀'s_level_above_its_valence_band_eV": 0.59, "as_percent_of_its_gap": 17, "steps": [{"from_charge": 4, "to_charge": 3, "G₀W₀'s_level_with_the_atoms_held_eV": 0.78, "r²SCAN's_relaxation_energy_eV": 0.23, "change_in_a_larger_supercell_eV": 0.04}]}, "(+3/+2)": {"r²SCAN's_level_as_percent_of_HSE06's_gap": 52, "doubt": "Our DFT code warned of this quasiparticle, or it mixes several of r²SCAN's orbitals.", "G₀W₀'s_level_above_its_valence_band_eV": 1.58, "as_percent_of_its_gap": 45, "steps": [{"from_charge": 2, "to_charge": 3, "G₀W₀'s_level_with_the_atoms_held_eV": 1.25, "r²SCAN's_relaxation_energy_eV": 0.3, "change_in_a_larger_supercell_eV": 0.03}]}, "(+2/+1)": {"r²SCAN's_level_as_percent_of_HSE06's_gap": 64, "G₀W₀'s_level_above_its_valence_band_eV": 2.05, "as_percent_of_its_gap": 59, "steps": [{"from_charge": 2, "to_charge": 1, "G₀W₀'s_level_with_the_atoms_held_eV": 2.41, "r²SCAN's_relaxation_energy_eV": 0.35, "change_in_a_larger_supercell_eV": -0.01}]}}}}, "HSE06": {"method": {"name": "HSE06 supercell at one k-point, with the atoms relaxed from where r²SCAN left them after a search in PBEsol, and corrected for its size, with r²SCAN's changes of energy in a larger supercell of 184 atoms", "program": "Our DFT code, after the semilocal runs in VASP 6.6.1, with our own scripts for the search, the relaxations and the size correction", "known_error": "As it's run here, against 18 measured levels of s and p elements on a site (13 in Si or Ge), this method was 0.08 eV off on average, or 9% of the gap (36% at worst), and mostly too high, where guessing mid-gap is 32% off. That passed our mark. The tests of the method as it's run here weren't blind: the calculation, and our rules for which values count, were refined after results on those cases had been seen, though nothing was fitted to them."}, "values": {"host_band_gap_eV": 3.14, "stable_charges": [4, 3, 2, 1, -1], "transition_levels": [{"charges": "+4/+3", "above_valence_band_eV": 0.59, "below_conduction_band_eV": 2.55}, {"charges": "+3/+2", "above_valence_band_eV": 1.54, "below_conduction_band_eV": 1.6}, {"charges": "+2/+1", "above_valence_band_eV": 1.96, "below_conduction_band_eV": 1.18}, {"charges": "+1/-1", "above_valence_band_eV": 2.67, "below_conduction_band_eV": 0.47}], "capture_of_a_carrier": {"charge_before": 3, "captures": "electron", "zero_phonon_line_eV": 1.6, "relaxation_energy_eV": 0.25, "mean_phonon_energy_meV": 75, "huang_rhys_factor": 3.3, "classical_barrier_to_nonradiative_capture_eV": 1.86, "emission_peak_if_radiative_eV": 1.35, "emission_width_at_300_K_eV": 0.34}}}, "DD-RSH-CAM": {"method": {"name": "DD-RSH-CAM supercell at one k-point, with the atoms relaxed from where r²SCAN left them after a search in PBEsol, and corrected for its size, with r²SCAN's changes of energy in a larger supercell of 184 atoms", "program": "Our DFT code, after the semilocal runs in VASP 6.6.1, with our own scripts for the search, the relaxations and the size correction", "known_error": "As it's run here, against 16 measured levels of s and p elements on a site (13 in Si or Ge), this method was 0.10 eV off on average, or 10% of the gap (42% at worst), and mostly too high, where guessing mid-gap is 31% off. That passed our mark. It gave no value for 2 more. The tests of the method as it's run here weren't blind: the calculation, and our rules for which values count, were refined after results on those cases had been seen, though nothing was fitted to them."}, "values": {"host_band_gap_eV": 3.34, "stable_charges": [5, 4, 3, 2, 1, -1], "transition_levels": [{"charges": "+5/+4", "above_valence_band_eV": 0.09, "below_conduction_band_eV": 3.24}, {"charges": "+4/+3", "above_valence_band_eV": 0.71, "below_conduction_band_eV": 2.62}, {"charges": "+3/+2", "above_valence_band_eV": 1.64, "below_conduction_band_eV": 1.69}, {"charges": "+2/+1", "above_valence_band_eV": 2.1, "below_conduction_band_eV": 1.24}, {"charges": "+1/-1", "above_valence_band_eV": 2.8, "below_conduction_band_eV": 0.54}], "capture_of_a_carrier": {"charge_before": 3, "captures": "electron", "zero_phonon_line_eV": 1.69, "relaxation_energy_eV": 0.24, "mean_phonon_energy_meV": 75, "huang_rhys_factor": 3.2, "classical_barrier_to_nonradiative_capture_eV": 2.24, "emission_peak_if_radiative_eV": 1.46, "emission_width_at_300_K_eV": 0.33}}}}, "agreement": "The functionals r²SCAN, HSE06 and DD-RSH-CAM agree that this defect can turn positive (a donor level) or negative (an acceptor level), but not on its charges: in r²SCAN and DD-RSH-CAM it is stable at a charge of +5, +4, +3, +2, +1 and −1; in HSE06 at +4, +3, +2, +1 and −1. A level counts here however deep it is, and needn't dope the crystal. Of the levels that can be compared, (+1/−1) differs most: r²SCAN, HSE06 and DD-RSH-CAM put it 88%, 85% and 84% of the way up their gaps, and differ by 4% of the gap. These results aren't independent: the hybrids start from r²SCAN's structures and spins, or from each other's, and try no other charge, and r²SCAN takes HSE06's band edges.", "formation_energy_from_the_elements_in_mid_gap": {"about": "The guest comes from its element at 0 K, and any atom that it replaces returns to its own, so no compound limits their chemical potentials. The Fermi level is in the middle of HSE06's gap, and each method has its own lowest charge there. The elements have r²SCAN's structures and magnetic orders in each method, but for weak moments and moves worth under 0.05 eV, and any change that r²SCAN found in a larger supercell is added in each. Unless it's noted otherwise, the r²SCAN and rev-vdW-DF2 values are VASP's, shifted by our DFT code's difference from it on single points in r²SCAN. The HSE06 value comes from the same code and supercells as its levels, with no dispersion forces. The rev-vdW-DF2 value comes from single points in VASP on r²SCAN's structures and spins, at each charge within 0.5 eV of the lowest in r²SCAN. HSE06's and rev-vdW-DF2's formation energies haven't been checked against measurements. The charge in mid-gap is +3 in r²SCAN, +2 in HSE06, +2 in rev-vdW-DF2.", "r²SCAN": {"program": "VASP, shifted towards our DFT code", "charge": 3, "energy_eV": 10.76}, "HSE06": {"program": "our DFT code", "charge": 2, "energy_eV": 10.96, "by_charge_with_fermi_level_at_valence_band_top_eV": {"+4": 5.7, "+3": 6.28, "+2": 7.82, "+1": 9.78, "−1": 15.12}}, "rev-vdW-DF2": {"program": "VASP, shifted towards our DFT code", "charge": 2, "energy_eV": 10.38}, "agreement": {"on_the_sign": "they agree", "spread_eV": 0.58, "spread_as_percent_of_the_mean_size": 5}}, "explaining_quantities": {"about": "These are for the first supercell, and the charges that came out stable, except those whose energy is only an estimate. Each functional relaxes from the last one's structure, and stops once it's predicted to gain under 8 meV more (16 in r²SCAN, after its first step), so distances may be a few hundredths of an Å off its own minimum, or still the last one's. One k-point can split bonds that should be equal, by as much as 6% for a soft centre in a narrow gap, and so a splitting of that size doesn't show a real distortion. A guest's move off its site may be false too. Orbitals are Kohn–Sham ones at the supercell's one k-point, which misses the band edges, and count from that functional's own valence-band top with no correction for the cell's charge, so they aren't transition levels. The nearest atoms needn't all be bonded.", "host_band_edges_on_r²SCAN's_structure_with_the_mean_potentials_aligned": {"r²SCAN": {"valence_band_top_eV": 0.0, "conduction_band_bottom_eV": 2.61}, "HSE06": {"valence_band_top_eV": -0.48, "conduction_band_bottom_eV": 2.66}}, "host_static_permittivity_in_r²SCAN_principal_values": [9.8, 9.8, 10.4], "r²SCAN": {"moments_and_shares": "within VASP's atomic spheres", "nearest_atoms_of_the_replaced_atom_Å": {"Si": [1.89, 1.89, 1.89, 1.89]}, "by_charge": {"+5": {"nearest_atoms_Å": {"Si": [2.63, 2.75, 2.75, 2.75], "C": [2.82, 2.82, 2.83, 3.09, 3.09, 3.09, 3.1, 3.11]}, "guest_off_its_site_Å": 0.38, "largest_move_of_a_host_atom_Å": 1.12, "the_cell's_moment_μB": 1, "moment_on_the_guest_μB": 0.06, "highest_filled_orbital": {"eV": 0.72, "percent_on_the_guest": 8}, "lowest_empty_orbital": {"eV": 1.28, "percent_on_the_guest": 10}}, "+4": {"nearest_atoms_Å": {"Si": [2.56, 2.56, 2.74, 2.74, 2.92, 2.92], "C": [2.57, 2.57, 2.63, 2.63, 3.08, 3.09]}, "guest_off_its_site_Å": 0.9, "largest_move_of_a_host_atom_Å": 1.14, "the_cell's_moment_μB": 0, "highest_filled_orbital": {"eV": 0.16, "percent_on_the_guest": 18}, "lowest_empty_orbital": {"eV": 1.31, "percent_on_the_guest": 10}}, "+3": {"nearest_atoms_Å": {"Si": [2.54, 2.55, 2.76, 2.76, 2.9, 2.9], "C": [2.57, 2.57, 2.6, 2.6, 3.1, 3.1]}, "guest_off_its_site_Å": 0.92, "largest_move_of_a_host_atom_Å": 1.13, "the_cell's_moment_μB": 1, "moment_on_the_guest_μB": 0.06, "highest_filled_orbital": {"eV": 0.97, "percent_on_the_guest": 8}, "lowest_empty_orbital": {"eV": 2.12, "percent_on_the_guest": 18}}, "+2": {"is_settled": false, "nearest_atoms_Å": {"Si": [2.54, 2.55, 2.75, 2.75, 2.89, 2.9], "C": [2.58, 2.59, 2.59, 2.6, 3.1, 3.11]}, "guest_off_its_site_Å": 0.92, "largest_move_of_a_host_atom_Å": 1.11, "the_cell's_moment_μB": 0, "highest_filled_orbital": {"eV": 1.61, "percent_on_the_guest": 10}, "lowest_empty_orbital": {"eV": 2.23, "percent_on_the_guest": 24}}, "+1": {"nearest_atoms_Å": {"Si": [2.52, 2.56, 2.7, 2.7, 2.91, 2.91], "C": [2.59, 2.6, 2.61, 2.62]}, "guest_off_its_site_Å": 0.89, "largest_move_of_a_host_atom_Å": 1.09, "the_cell's_moment_μB": 1, "moment_on_the_guest_μB": 0.19, "highest_filled_orbital": {"eV": 1.9, "percent_on_the_guest": 26}, "lowest_empty_orbital": {"eV": 2.69, "percent_on_the_guest": 8}}, "-1": {"nearest_atoms_Å": {"C": [2.52, 2.53, 2.73, 2.75, 2.95], "Si": [2.53, 2.56, 2.6, 2.72, 2.85, 2.93]}, "guest_off_its_site_Å": 0.88, "largest_move_of_a_host_atom_Å": 1.04, "the_cell's_moment_μB": 1, "moment_on_the_guest_μB": 0.21, "highest_filled_orbital": {"eV": 1.99, "percent_on_the_guest": 6}, "lowest_empty_orbital": {"eV": 2.71, "percent_on_the_guest": 24}}}}, "HSE06": {"moments_and_shares": "Hirshfeld's and Voronoi's, in our DFT code", "nearest_atoms_of_the_replaced_atom_Å": {"Si": [1.89, 1.89, 1.89, 1.89]}, "by_charge": {"+4": {"nearest_atoms_Å": {"Si": [2.54, 2.56, 2.74, 2.74, 2.91, 2.91], "C": [2.56, 2.56, 2.62, 2.63, 3.07, 3.07]}, "guest_off_its_site_Å": 0.91, "largest_move_of_a_host_atom_Å": 1.13, "the_cell's_moment_μB": 0, "highest_filled_orbital": {"eV": 0.21, "percent_on_the_guest": 10}, "lowest_empty_orbital": {"eV": 1.93, "percent_on_the_guest": 5}}, "+3": {"nearest_atoms_Å": {"Si": [2.54, 2.55, 2.75, 2.75, 2.89, 2.89], "C": [2.56, 2.56, 2.61, 2.61, 3.08, 3.08]}, "guest_off_its_site_Å": 0.92, "largest_move_of_a_host_atom_Å": 1.12, "the_cell's_moment_μB": 1, "moment_on_the_guest_μB": 0.05, "highest_filled_orbital": {"eV": 1.23, "percent_on_the_guest": 4}, "lowest_empty_orbital": {"eV": 2.64, "percent_on_the_guest": 6}}, "+2": {"nearest_atoms_Å": {"Si": [2.53, 2.56, 2.75, 2.75, 2.88, 2.89], "C": [2.57, 2.57, 2.58, 2.59, 3.09, 3.1]}, "guest_off_its_site_Å": 0.93, "largest_move_of_a_host_atom_Å": 1.11, "the_cell's_moment_μB": 0, "highest_filled_orbital": {"eV": 1.81, "percent_on_the_guest": 4}, "lowest_empty_orbital": {"eV": 2.89, "percent_on_the_guest": 12}}, "+1": {"nearest_atoms_Å": {"Si": [2.53, 2.56, 2.7, 2.7, 2.9, 2.9], "C": [2.59, 2.59, 2.6, 2.6]}, "guest_off_its_site_Å": 0.9, "largest_move_of_a_host_atom_Å": 1.09, "the_cell's_moment_μB": 1, "moment_on_the_guest_μB": 0.18, "highest_filled_orbital": {"eV": 2.06, "percent_on_the_guest": 14}, "lowest_empty_orbital": {"eV": 3.22, "percent_on_the_guest": 1}}, "-1": {"nearest_atoms_Å": {"C": [2.51, 2.52, 2.72, 2.73, 2.95], "Si": [2.53, 2.55, 2.62, 2.73, 2.83, 2.94]}, "guest_off_its_site_Å": 0.89, "largest_move_of_a_host_atom_Å": 1.04, "the_cell's_moment_μB": 1, "moment_on_the_guest_μB": 0.19, "highest_filled_orbital": {"eV": 2.19, "percent_on_the_guest": 3}, "lowest_empty_orbital": {"eV": 3.27, "percent_on_the_guest": 10}}}}, "DD-RSH-CAM": {"moments_and_shares": "Hirshfeld's and Voronoi's, in our DFT code", "nearest_atoms_of_the_replaced_atom_Å": {"Si": [1.89, 1.89, 1.89, 1.89]}, "by_charge": {"+5": {"nearest_atoms_Å": {"Si": [2.6, 2.75, 2.75, 2.76], "C": [2.81, 2.81, 2.81, 3.09, 3.1, 3.1, 3.1, 3.1]}, "guest_off_its_site_Å": 0.39, "largest_move_of_a_host_atom_Å": 1.1, "the_cell's_moment_μB": 1, "moment_on_the_guest_μB": 0.06, "highest_filled_orbital": {"eV": 1.09, "percent_on_the_guest": 4}, "lowest_empty_orbital": {"eV": 2.06, "percent_on_the_guest": 5}}, "+4": {"nearest_atoms_Å": {"Si": [2.54, 2.56, 2.75, 2.75, 2.91, 2.91], "C": [2.56, 2.56, 2.62, 2.63, 3.07, 3.08]}, "guest_off_its_site_Å": 0.91, "largest_move_of_a_host_atom_Å": 1.12, "the_cell's_moment_μB": 0, "highest_filled_orbital": {"eV": 0.24, "percent_on_the_guest": 10}, "lowest_empty_orbital": {"eV": 2.18, "percent_on_the_guest": 5}}, "+3": {"nearest_atoms_Å": {"Si": [2.54, 2.55, 2.75, 2.75, 2.89, 2.89], "C": [2.56, 2.56, 2.61, 2.61, 3.09, 3.09]}, "guest_off_its_site_Å": 0.92, "largest_move_of_a_host_atom_Å": 1.12, "the_cell's_moment_μB": 1, "moment_on_the_guest_μB": 0.05, "highest_filled_orbital": {"eV": 1.23, "percent_on_the_guest": 4}, "lowest_empty_orbital": {"eV": 2.87, "percent_on_the_guest": 6}}, "+2": {"nearest_atoms_Å": {"Si": [2.53, 2.56, 2.75, 2.75, 2.88, 2.89], "C": [2.57, 2.57, 2.58, 2.59, 3.09, 3.1]}, "guest_off_its_site_Å": 0.93, "largest_move_of_a_host_atom_Å": 1.11, "the_cell's_moment_μB": 0, "highest_filled_orbital": {"eV": 1.81, "percent_on_the_guest": 4}, "lowest_empty_orbital": {"eV": 3.15, "percent_on_the_guest": 12}}, "+1": {"nearest_atoms_Å": {"Si": [2.52, 2.56, 2.7, 2.7, 2.89, 2.9], "C": [2.58, 2.59, 2.6, 2.6]}, "guest_off_its_site_Å": 0.9, "largest_move_of_a_host_atom_Å": 1.09, "the_cell's_moment_μB": 1, "moment_on_the_guest_μB": 0.18, "highest_filled_orbital": {"eV": 2.08, "percent_on_the_guest": 14}, "lowest_empty_orbital": {"eV": 3.44, "percent_on_the_guest": 1}}, "-1": {"nearest_atoms_Å": {"C": [2.51, 2.52, 2.72, 2.73, 2.95], "Si": [2.53, 2.55, 2.62, 2.73, 2.83, 2.94]}, "guest_off_its_site_Å": 0.89, "largest_move_of_a_host_atom_Å": 1.04, "the_cell's_moment_μB": 1, "moment_on_the_guest_μB": 0.19, "highest_filled_orbital": {"eV": 2.2, "percent_on_the_guest": 3}, "lowest_empty_orbital": {"eV": 3.5, "percent_on_the_guest": 9}}}}}, "structure": {"host": {"relaxed_in": "r²SCAN", "relaxed_by": "our DFT code", "cell": {"a": 3.078, "c": 10.077}, "sites": [["Si", "2a", 0, 0, 0], ["Si", "2b", "1/3", "2/3", 0.2501], ["C", "2a", 0, 0, 0.1874], ["C", "2b", "1/3", "2/3", 0.4381]], "starting_structure": "a calculated one from the Alexandria database"}, "defect_in_r²SCAN": {"supercell_vectors_Å": [[0.0, 0.0, 10.077], [9.233, 5.331, 0.0], [0.0, 10.662, 0.0]], "the_16_nearest_atoms_from_the_guest_by_charge_Å": {"+5": [["Si", 0.01, 0.01, -2.63], ["Si", -2.11, -1.21, 1.28], ["Si", 2.11, -1.21, 1.27], ["Si", 0.01, 2.44, 1.27], ["C", 0.01, -1.78, -2.19], ["C", -1.54, 0.9, -2.19], ["C", 1.56, 0.9, -2.19], ["C", -1.52, -2.66, 0.36], ["C", -3.07, 0.02, 0.36], ["C", 1.53, -2.66, 0.36], ["C", -1.55, 2.66, 0.36], ["C", 3.08, 0.03, 0.36], ["C", 1.56, 2.67, 0.36], ["Si", -1.56, -2.66, -1.55], ["Si", -3.09, -0.01, -1.55], ["Si", 1.57, -2.66, -1.55]], "+4": [["Si", 0.63, 0.36, -2.45], ["Si", -1.74, -1.0, 1.6], ["C", -0.98, 1.23, -2.04], ["C", 0.57, -1.47, -2.04], ["C", -2.55, 0.31, 0.57], ["C", -1.0, -2.37, 0.57], ["Si", 0.76, 2.24, 1.37], ["Si", 2.32, -0.47, 1.37], ["Si", -2.56, 0.32, -1.38], ["Si", -1.0, -2.37, -1.38], ["C", -0.87, 2.9, 0.57], ["C", 2.08, -2.21, 0.58], ["C", 2.16, 1.24, -1.99], ["C", -0.97, -0.56, 3.17], ["Si", -0.92, 3.0, -1.34], ["Si", 2.14, -2.3, -1.34]], "+3": [["Si", -1.72, -0.99, 1.59], ["Si", 0.65, 0.38, -2.44], ["C", 0.6, -1.45, -2.04], ["C", -0.95, 1.25, -2.04], ["C", -2.52, 0.35, 0.55], ["C", -0.96, -2.36, 0.55], ["Si", 0.78, 2.26, 1.37], ["Si", 2.35, -0.45, 1.37], ["Si", -2.53, 0.34, -1.37], ["Si", -0.97, -2.36, -1.37], ["C", 2.11, -2.2, 0.58], ["C", -0.85, 2.92, 0.58], ["C", 2.19, 1.26, -1.99], ["C", -0.94, -0.54, 3.18], ["Si", 2.16, -2.28, -1.33], ["Si", -0.9, 3.01, -1.33]], "+2, not settled": [["Si", 0.66, 0.39, -2.43], ["Si", -1.73, -0.99, 1.58], ["C", 0.61, -1.44, -2.05], ["C", -0.95, 1.26, -2.05], ["C", -0.94, -2.35, 0.53], ["C", -2.51, 0.37, 0.53], ["Si", 2.34, -0.45, 1.37], ["Si", 0.78, 2.26, 1.37], ["Si", -0.96, -2.36, -1.37], ["Si", -2.53, 0.35, -1.37], ["C", 2.12, -2.2, 0.58], ["C", -0.85, 2.94, 0.58], ["C", 2.2, 1.28, -1.99], ["C", -0.94, -0.54, 3.19], ["Si", 2.16, -2.28, -1.33], ["Si", -0.9, 3.02, -1.33]], "+1": [["Si", 0.63, 0.36, -2.42], ["Si", -1.75, -1.02, 1.57], ["C", -0.97, 1.24, -2.05], ["C", 0.6, -1.47, -2.05], ["C", -2.53, 0.35, 0.52], ["C", -0.95, -2.38, 0.52], ["Si", 0.69, 2.24, 1.33], ["Si", 2.29, -0.53, 1.33], ["Si", -2.54, 0.33, -1.37], ["Si", -0.98, -2.37, -1.37], ["C", -0.93, 2.99, 0.57], ["C", 2.13, -2.31, 0.57], ["C", 2.17, 1.25, -2.0], ["C", -0.96, -0.56, 3.17], ["Si", -0.93, 3.01, -1.32], ["Si", 2.14, -2.32, -1.32]], "-1": [["C", 1.55, -1.96, -0.33], ["Si", 2.39, -0.56, 0.63], ["C", -1.58, -1.96, -0.33], ["Si", -2.42, -0.56, 0.63], ["Si", -0.01, 1.0, -2.4], ["Si", -0.02, 2.71, 0.23], ["C", 1.56, -0.11, 2.24], ["C", -1.59, -0.11, 2.24], ["Si", -0.01, -2.83, 0.32], ["Si", -0.01, 0.83, 2.81], ["C", -0.01, -0.91, -2.81], ["C", 3.07, 0.84, -0.38], ["C", -3.11, 0.83, -0.38], ["Si", 1.54, -1.85, -2.2], ["Si", -1.56, -1.85, -2.2], ["C", -0.01, 2.61, 2.18]]}}}, "notes": {"on all the methods": ["Charges from +6 to −2 were calculated, in a supercell of 96 atoms whose images lie 10.1 Å apart. There, at one mean-value k-point, away from Γ, VASP relaxed 173 defect structures with PBEsol, and then, with r²SCAN, the best at each charge that the defect held. A relaxation stops, often at its first step in the second functional, once it is predicted to gain under 4 meV more in the first or 8 meV in the second (16 after its first step), and that gain is counted. One that runs out of steps may have up to 50 meV left. The size correction (after Kumagai and Oba) uses a static permittivity of 9.8 to 10.4 by axis. Of the structures in PBEsol, 92 began from random distortions on the reported site, at charges of +6, +5, +4, +3, +2, +1, 0, −1 and −2, and 14 of these came to no usable end. Where PBEsol left other forms near the best there, the lowest few were relaxed in r²SCAN too. Last, four in PBEsol began from the best structure of a nearby charge. That stage found no clearly lower state that is counted. Since the first supercell's size can decide between close structures, one more of them, at a charge of +1, was relaxed in r²SCAN in a larger one too. No clearly lower state came of that. Each of two sites of C had its own search through the charges. The numbers here are for the site C1, on which the defect costs least in r²SCAN, to within 0.05 eV, at a charge of +1.", "The levels on the other site are only for information, and are from r²SCAN's energies in the first supercell, counted from HSE06's valence-band top. On C2 it costs 0.61 eV more in mid-gap, and has (+5/+4) at 0.24 eV; (+4/+3) at 0.72 eV; (+3/+2) at 0.93 eV; (+2/+1) at 1.66 eV; (+1/0) unsettled at 2.38 eV; (0/−1) at 2.44 eV; (−1/−2) at 2.92 eV.", "Only the nearest neighbours are listed, so longer bonds may be left out.", "An element's sites are numbered in the order in which the structure lists them.", "Every value leaves out spin–orbit coupling, which in r²SCAN hardly changes the host's gap.", "The host was relaxed with its symmetry kept. On a coarser k-mesh that both codes took, VASP's gap with the supercell's PAW files differs from our DFT code's in HSE06 by +0.004 eV (+0.1%), and in DD-RSH-CAM by +0.027 eV (+0.8%).", "DD-RSH-CAM's share of exact exchange comes from the electronic permittivity in r²SCAN, and wasn't made self-consistent. Fitted to the screening in the random-phase approximation on r²SCAN's bands, its inverse range is 1.45 Å⁻¹.", "The search can still miss a lower structure. In 91 settled defects of a random sample, twelve further random starting structures at each charge that they held lowered the least energy at some Fermi level by over 0.1 eV in 11, in r²SCAN's first supercell. The median of those falls was 0.4 eV (17% of the gap), and the largest 1.9 eV. Counting unstable charges too, 27 of 424 states fell by over 0.1 eV. This record's values include no such further random structures.", "To scale any error here, 0.1 eV is 3.2% of this crystal's gap in HSE06. The tests and other runs of ours that the methods' notes cite mostly used earlier builds of the programs."], "on r²SCAN": ["Aligned by the mean electrostatic potential, HSE06's valence-band top lies 0.48 eV below r²SCAN's, and its conduction-band bottom 0.05 eV above r²SCAN's, whose gap is 2.61 eV with the supercell's settings. Unless it is said below, a deep level stays put while those edges move, so its depth changes by that edge's shift.", "With r²SCAN, VASP also relaxed the states that are stable or nearly so in a larger supercell, of 184 atoms whose images lie 13.0 Å apart, and corrected them likewise. That changed their energies by −0.40 eV at +5, −0.18 eV at +4, −0.14 eV at +3, −0.11 eV at +2, −0.12 eV at +1, +0.01 eV at 0 and −0.20 eV at −1. The results include those changes, while the structures and the relaxation that follows a capture are the first cell's. Any other charge takes the change of the nearest one that was repeated. Counting from the valence-band top, the first cell alone gave (+4/+3) at 0.56 eV; (+3/+2) at 1.61 eV; (+2/+1) at 2.03 eV; (+1/0) at 2.74 eV; (0/−1) at 2.83 eV. A still larger cell might move (+5/+4) and the formation energy by up to as much again, either way.", "The level (+1/−1) takes more than one electron at once (negative U), and there the charge 0 lies 0.13 eV higher.", "At a charge of −1, with one unpaired electron and 75% of the atoms' spin on one Sr and two Si, it has 5 C at 2.52 to 2.95 Å and 6 Si at 2.53 to 2.93 Å, where C had 4 Si at 1.89 Å and 1 C at 3.08 Å, and lies 0.9 Å off the site, and 2 Si atoms have moved 1.0 Å away from the defect's site. At a charge of +1, with one unpaired electron and 75% of the atoms' spin on one Sr and two Si, it has 6 Si at 2.52 to 2.91 Å and 4 C at 2.59 to 2.62 Å, where C had 4 Si at 1.89 Å, and lies 0.9 Å off the site, and 2 Si atoms have moved 1.0 to 1.1 Å away from the defect's site. At a charge of +2, it has 6 Si at 2.54 to 2.90 Å and 4 C at 2.59 Å, where C had 4 Si at 1.89 Å, and lies 0.9 Å off the site, and 2 Si atoms have moved 1.0 to 1.1 Å away from the defect's site. At a charge of +3, with one unpaired electron and 49% of the atoms' spin on one Si, it has 6 Si at 2.54 to 2.90 Å and 6 C at 2.57 to 3.10 Å, where C had 4 Si at 1.89 Å and 2 C at 3.08 Å, and lies 0.9 Å off the site, and 2 Si atoms have moved 1.0 to 1.1 Å away from the defect's site. At a charge of +4, it has 6 Si at 2.56 to 2.92 Å and 6 C at 2.57 to 3.09 Å, where C had 4 Si at 1.89 Å and 2 C at 3.08 Å, and lies 0.9 Å off the site, and 2 Si atoms have moved 1.0 to 1.1 Å away from the defect's site.", "At a charge of +6 it or the atoms near it can rearrange, but the best such structure that was found misses being stable by 0.36 eV where it comes nearest: it has 4 Si at 2.60 to 2.74 Å and 9 C at 2.79 to 3.12 Å, where C had 4 Si at 1.89 Å and 6 C at 3.08 Å, and lies 0.4 Å off the site, and one Si atom has moved 1.1 Å away from the defect's site.", "At a charge of +2 the defect can capture a hole from the valence-band top, which frees 1.64 eV. The atoms then move, by 0.7 amu^½ Å in mass-weighted distance, and give 0.30 eV to phonons, so the emission peaks at 1.34 eV. Of that relaxation, 0.09 eV is the correction for the cell's size, mostly for the ions' polarisation beyond it. The motion and its forces are only those within the cell. By the forces that set off that motion, the phonons' mean energy is 81 meV, and so the Huang–Rhys factor is 3.7. That makes the band 0.37 eV wide at half its height in the cold, and 0.38 eV at 300 K. The two states' parabolas cross 1.5 eV up, which is the classical barrier to capture without light. Any error in HSE06's gap passes into these energies. Stiff modes rule the phonons' mean energy, so the Huang–Rhys factor is a lower bound. In our tests of an earlier version of this method in GaN, emission peaks were 0.15 to 0.9 eV too low, or 4 to 26% of its gap.", "The spin isn't settled, since in the first supercell, with two unpaired electrons the charge of +2 lies only about 0.04 eV higher than with none. That near the valence-band top, and at so high a charge, (+5/+4) may not lie in the gap at all, given the error of the correction for the cell's size. At a charge of +5 the correction for the cell's size is 5.2 eV. It takes the charge as a point, and hasn't been tested here at so high a charge, so what rests on that state is less sure than usual. No sure result came of the search for a distortion that traps an electron at a charge of +2, so a lower state at a charge of +1 may have been missed.", "These further numbers aren't settled. At a charge of +1 the search for a trapped electron found one that is bound by 1.35 eV, but its level reached the gap's other edge, where this method can't follow it. The distortion that traps the electron costs 0.28 eV, so that its light would peak at 1.51 eV.", "The supercell's shape and volume were held, and the strain around this Sr reaches its images, so the formation energies may be too high or too low.", "The size correction reaches 7.3 eV in the first supercell, so the energy at a charge of +6, +5, +4 and +3 is less sure. The level (+5/+4) lies inside r²SCAN's own valence band, and would leave the gap if it moved with that edge to HSE06's. Its structure at a charge of +5 isn't described here, and may differ by bonds that are broken or made. HSE06 often makes so wide a gap too narrow, by a few tenths of an eV or, in the widest, by over 2 eV, so levels may lie further from one edge or both than is given, and one just inside the true gap may be missed. The edges' error also passes into the formation energies of charged states, and of those with a shallow or localised carrier.", "The chemical potentials rest on energies at 0 K in r²SCAN, by our DFT code, of the elements, the host and any competing phases, each relaxed within its symmetry and searched for lower magnetic states in small cells. Those phases were picked from lists of known and predicted crystals by earlier calculations and learned potentials' estimates, so one may have been missed. Unmeasured cells that seem to be only the host with a little of the guest weren't counted.", "The formation energy depends only on the difference between the two chemical potentials, and other pairs may give the same."], "on HSE06": ["Our DFT code then relaxed the perfect cell and ten of the defect's structures in HSE06, on the same lattice. The perfect cell's atoms hardly moved. The valence-band top and the gap of 3.14 eV are HSE06's by our DFT code for the crystal's own cell, whose atoms were relaxed likewise, but on a k-mesh and with its symmetry kept. That hardly changed the gap.", "At each structure's end our DFT code searched for a lower electronic state, with the net spin free. The atoms were held in that search, so it can miss a state that is lower only once they have moved. For the states that count it found none more than 0.03 eV lower.", "With r²SCAN, VASP also relaxed the states that are stable or nearly so in a larger supercell, of 184 atoms whose images lie 13.0 Å apart, and corrected them likewise. That changed their energies by −0.40 eV at +5, −0.18 eV at +4, −0.14 eV at +3, −0.11 eV at +2, −0.12 eV at +1, +0.01 eV at 0 and −0.20 eV at −1. HSE06 wasn't run in that cell, and its energies at those charges are given the same changes. A still larger cell might move a level by up to as much again, either way. Any other charge takes the change of the nearest one that was repeated.", "As the Fermi level rises through the gap, the defect's charge goes from +4 to +3, then +2, then +1, then −1. (+4/+3) lies 0.59 eV above the valence-band top and 2.55 eV below the conduction-band bottom. (+3/+2) lies 1.54 eV above the valence-band top and 1.60 eV below the conduction-band bottom. (+2/+1) lies 1.96 eV above the valence-band top and 1.18 eV below the conduction-band bottom. (+1/−1) lies 2.67 eV above the valence-band top and 0.47 eV below the conduction-band bottom. It takes more than one electron at once (negative U), and there the charge 0 lies 0.18 eV higher.", "Counting from the valence-band top, the study from r²SCAN's energies, in the same gap, has (+5/+4) at 0.11 eV; (+4/+3) at 0.60 eV; (+3/+2) at 1.64 eV; (+2/+1) at 2.01 eV; (+1/−1) at 2.75 eV.", "At a charge of −1, with one unpaired electron and 60% of the atoms' spin on two Si and one Sr, it has 5 C at 2.51 to 2.95 Å and 6 Si at 2.53 to 2.94 Å, where C had 4 Si at 1.89 Å and 1 C at 3.08 Å, and lies 0.9 Å off the site, and 2 Si atoms have moved 1.0 Å away from the defect's site. At a charge of +1, with one unpaired electron and 61% of the atoms' spin on two Si and one Sr, it has 6 Si at 2.53 to 2.90 Å and 4 C at 2.59 Å, where C had 4 Si at 1.89 Å, and lies 0.9 Å off the site, and 2 Si atoms have moved 1.0 to 1.1 Å away from the defect's site. At a charge of +2, it has 6 Si at 2.53 to 2.89 Å and 4 C at 2.58 Å, where C had 4 Si at 1.89 Å, and lies 0.9 Å off the site, and 2 Si atoms have moved 1.0 to 1.1 Å away from the defect's site. At a charge of +3, with one unpaired electron and 33% of the atoms' spin on one Si, it has 6 Si at 2.54 to 2.89 Å and 6 C at 2.56 to 3.08 Å, where C had 4 Si at 1.89 Å and 2 C at 3.08 Å, and lies 0.9 Å off the site, and 2 Si atoms have moved 1.0 to 1.1 Å away from the defect's site. At a charge of +4, it has 6 Si at 2.54 to 2.91 Å and 6 C at 2.56 to 3.07 Å, where C had 4 Si at 1.89 Å and 2 C at 3.08 Å, and lies 0.9 Å off the site, and 2 Si atoms have moved 1.0 to 1.1 Å away from the defect's site.", "At a charge of +6 it can rearrange, but the best such structure that was found misses being stable by 0.41 eV where it comes nearest: it has 4 Si at 2.59 to 2.75 Å and 9 C at 2.79 to 3.11 Å, where C had 4 Si at 1.89 Å and 6 C at 3.08 Å, and lies 0.4 Å off the site, and one Si atom has moved 1.1 Å away from the defect's site.", "The defect's own relaxation in HSE06 gained 0.01 eV at +6, 0.02 eV at +5, 0.02 eV at +4, 0.02 eV at +3, 0.02 eV at +2, 0.01 eV at +1, 0.02 eV at 0, 0.02 eV at −1 and 0.01 eV at −2.", "At a charge of +3 the defect can capture an electron from the conduction-band bottom, which frees 1.60 eV. The atoms then move, by 0.7 amu^½ Å in mass-weighted distance, and give 0.25 eV to phonons, so the emission peaks at 1.35 eV. Of that relaxation, 0.07 eV is the correction for the cell's size, mostly for the ions' polarisation beyond it. The motion and its forces are only those within the cell. By the forces that set off that motion, the phonons' mean energy is 75 meV, and so the Huang–Rhys factor is 3.3. That makes the band 0.32 eV wide at half its height in the cold, and 0.34 eV at 300 K. The two states' parabolas cross 1.9 eV up, which is the classical barrier to capture without light. Any error in HSE06's gap passes into these energies. Stiff modes rule the phonons' mean energy, so the Huang–Rhys factor is a lower bound. This hybrid's light, as it's calculated here, wasn't checked against measurement.", "No sure result came of the search for a distortion that traps an electron at a charge of +2, so a lower state at a charge of +1 may have been missed.", "HSE06 often makes so wide a gap too narrow, by a few tenths of an eV or, in the widest, by over 2 eV, so levels may lie further from one edge or both than is given, and one just inside the true gap may be missed."], "on DD-RSH-CAM": ["Our DFT code then relaxed the perfect cell and ten of the defect's structures in DD-RSH-CAM, on the same lattice. The perfect cell's atoms hardly moved. The valence-band top and the gap of 3.34 eV are DD-RSH-CAM's by our DFT code for the crystal's own cell, whose atoms were relaxed likewise, but on a k-mesh and with its symmetry kept. That hardly changed the gap. DD-RSH-CAM's share of exact exchange falls from 100% at short range to 15% at long range, which is the inverse of the crystal's electronic permittivity, and is half way between at 0.3 Å.", "At each structure's end our DFT code searched for a lower electronic state, with the net spin free. The atoms were held in that search, so it can miss a state that is lower only once they have moved. For the states that count it found none more than 0.03 eV lower.", "With r²SCAN, VASP also relaxed the states that are stable or nearly so in a larger supercell, of 184 atoms whose images lie 13.0 Å apart, and corrected them likewise. That changed their energies by −0.40 eV at +5, −0.18 eV at +4, −0.14 eV at +3, −0.11 eV at +2, −0.12 eV at +1, +0.01 eV at 0 and −0.20 eV at −1. DD-RSH-CAM wasn't run in that cell, and its energies at those charges are given the same changes. A still larger cell might move a level by up to as much again, either way. Any other charge takes the change of the nearest one that was repeated.", "As the Fermi level rises through the gap, the defect's charge goes from +5 to +4, then +3, then +2, then +1, then −1. (+5/+4) lies 0.09 eV above the valence-band top and 3.24 eV below the conduction-band bottom. (+4/+3) lies 0.71 eV above the valence-band top and 2.62 eV below the conduction-band bottom. (+3/+2) lies 1.64 eV above the valence-band top and 1.69 eV below the conduction-band bottom. (+2/+1) lies 2.10 eV above the valence-band top and 1.24 eV below the conduction-band bottom. (+1/−1) lies 2.80 eV above the valence-band top and 0.54 eV below the conduction-band bottom. It takes more than one electron at once (negative U), and there the charge 0 lies 0.17 eV higher.", "Counting from the valence-band top, the study from r²SCAN's energies, in HSE06's gap of 3.1 eV, has (+5/+4) at 0.11 eV; (+4/+3) at 0.60 eV; (+3/+2) at 1.64 eV; (+2/+1) at 2.01 eV; (+1/−1) at 2.75 eV. That puts (+5/+4) 3.03 eV, (+4/+3) 2.54 eV, (+3/+2) 1.50 eV, (+2/+1) 1.13 eV and (+1/−1) 0.39 eV below HSE06's conduction-band bottom.", "At a charge of −1, with one unpaired electron and 59% of the atoms' spin on two Si and one Sr, it has 5 C at 2.51 to 2.95 Å and 6 Si at 2.53 to 2.94 Å, where C had 4 Si at 1.89 Å and 1 C at 3.08 Å, and lies 0.9 Å off the site, and 2 Si atoms have moved 1.0 Å away from the defect's site. At a charge of +1, with one unpaired electron and 60% of the atoms' spin on two Si and one Sr, it has 6 Si at 2.52 to 2.90 Å and 4 C at 2.59 Å, where C had 4 Si at 1.89 Å, and lies 0.9 Å off the site, and 2 Si atoms have moved 1.0 to 1.1 Å away from the defect's site. At a charge of +2, it has 6 Si at 2.53 to 2.89 Å and 4 C at 2.58 Å, where C had 4 Si at 1.89 Å, and lies 0.9 Å off the site, and 2 Si atoms have moved 1.0 to 1.1 Å away from the defect's site. At a charge of +3, with one unpaired electron and 32% of the atoms' spin on one Si, it has 6 Si at 2.54 to 2.89 Å and 6 C at 2.56 to 3.09 Å, where C had 4 Si at 1.89 Å and 2 C at 3.08 Å, and lies 0.9 Å off the site, and 2 Si atoms have moved 1.0 to 1.1 Å away from the defect's site. At a charge of +4, it has 6 Si at 2.54 to 2.91 Å and 6 C at 2.56 to 3.08 Å, where C had 4 Si at 1.89 Å and 2 C at 3.08 Å, and lies 0.9 Å off the site, and 2 Si atoms have moved 1.0 to 1.1 Å away from the defect's site.", "At a charge of +6 it can rearrange, but the best such structure that was found misses being stable by 0.25 eV where it comes nearest: it has 4 Si at 2.59 to 2.75 Å and 9 C at 2.78 to 3.12 Å, where C had 4 Si at 1.89 Å and 6 C at 3.08 Å, and lies 0.4 Å off the site, and one Si atom has moved 1.1 Å away from the defect's site.", "The defect's own relaxation in DD-RSH-CAM gained 0.01 eV at +6, 0.02 eV at +5, 0.02 eV at +4, 0.02 eV at +3, 0.02 eV at +2, 0.01 eV at +1, 0.03 eV at 0, 0.03 eV at −1 and 0.01 eV at −2.", "At a charge of +3 the defect can capture an electron from the conduction-band bottom, which frees 1.69 eV. The atoms then move, by 0.7 amu^½ Å in mass-weighted distance, and give 0.24 eV to phonons, so the emission peaks at 1.46 eV. Of that relaxation, 0.07 eV is the correction for the cell's size, mostly for the ions' polarisation beyond it. The motion and its forces are only those within the cell. By the forces that set off that motion, the phonons' mean energy is 75 meV, and so the Huang–Rhys factor is 3.2. That makes the band 0.31 eV wide at half its height in the cold, and 0.33 eV at 300 K. The two states' parabolas cross 2.2 eV up, which is the classical barrier to capture without light. Any error in DD-RSH-CAM's gap passes into these energies. Stiff modes rule the phonons' mean energy, so the Huang–Rhys factor is a lower bound. This hybrid's light, as it's calculated here, wasn't checked against measurement.", "That near the valence-band top, and at so high a charge, (+5/+4) may not lie in the gap at all, given the error of the correction for the cell's size. At a charge of +5 the correction for the cell's size is 4.7 eV. It takes the charge as a point, and hasn't been tested here at so high a charge, so what rests on that state is less sure than usual. No sure result came of the search for a distortion that traps an electron at a charge of +2, so a lower state at a charge of +1 may have been missed."]}, "run_times": ["HSE06 single point, with a search for lower states, in our DFT code (96 atoms): 147 s on 8 vCPUs (AMD EPYC).", "HSE06 relaxation, with a search for lower states, in our DFT code (96 atoms): 65 s on 8 vCPUs (AMD EPYC).", "HSE06 band edges of the host in our DFT code, 2 runs (8 atoms): 6 to 9 s each on 16 vCPUs (AMD EPYC).", "HSE06 relaxation of the host's own cell in our DFT code (8 atoms): 11 s on 8 vCPUs (AMD EPYC).", "HSE06 relaxation, with a search for lower states, in our DFT code, 10 runs (96 atoms): 12 to 31 s each on one H200.", "DD-RSH-CAM single point, with a search for lower states, in our DFT code (96 atoms): 237 s on 8 vCPUs (AMD EPYC).", "DD-RSH-CAM relaxation, with a search for lower states, in our DFT code (96 atoms): 75 s on 8 vCPUs (AMD EPYC).", "DD-RSH-CAM band edges of the host in our DFT code, 2 runs (8 atoms): 7 to 9 s each on 16 vCPUs (AMD EPYC).", "DD-RSH-CAM relaxation of the host's own cell in our DFT code (8 atoms): 19 s on 8 vCPUs (AMD EPYC).", "DD-RSH-CAM relaxation, with a search for lower states, in our DFT code, 10 runs (96 atoms): 17 to 47 s each on one H200.", "HSE06 single point, with a search for lower states, in our DFT code (96 atoms): 8 s on one H200.", "DD-RSH-CAM single point, with a search for lower states, in our DFT code (96 atoms): 13 s on one H200.", "HSE06 single point of a reference in our DFT code, 2 runs (1 to 4 atoms): 14 to 16 s each on 8 vCPUs (AMD EPYC).", "r²SCAN single point, with a search for lower states, in our DFT code, 7 runs (96 atoms): 38 to 157 s each on 8 vCPUs (AMD EPYC, Intel Xeon).", "r²SCAN single point of a reference in our DFT code, 2 runs (1 to 4 atoms): 2 to 4 s each on 8 vCPUs (AMD EPYC).", "G₀W₀ of the host in our DFT code (8 atoms): 7 s on 16 vCPUs (AMD EPYC).", "G₀W₀ of a doped supercell in our DFT code, 2 runs (96 atoms): 54 to 56 s each on 16 vCPUs (Intel Xeon)."]}